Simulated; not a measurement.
{"fragment": "CH2NCH2", "formula": "C2H4N", "face": "tetragonal WSi₂(112)", "about": "Part of a network of reactions for the thermal atomic layer deposition of WSi2 on itself. The slab was cut from the crystal at rev-vdW-DF2's lattice (a = 3.226, c = 7.858 Å), and is 8.4 Å thick, with its lowest 57% of atoms held and Si outermost. In rev-vdW-DF2 it had the lowest surface energy of 19 endings of 9 low-index faces that aren't polar, each in its smallest cell, at chemical potentials midway between those of the film's equilibria with its two neighbouring solids. In rev-vdW-DF2's tests of this slab with Cl, CO and an adatom, a finer k-mesh than the energies' moved an energy of adsorption by up to 0.005 eV (0.3%), a wider cell (where the site was the same) by 0.04 eV (2.4%), and more held layers by 0.09 eV (5.5%), where the percentages are of those energies' mean size. Its outer atoms shift off their symmetric places, in patterns that lie within 0.02 eV a cell of one another. The film is taken to be this form of the crystal, though it may grow in another, or be amorphous.", "method": "Plane-wave PAW DFT. rev-vdW-DF2 made the structures and vibrations, from starts that learned potentials proposed, and r²SCAN+rVV10, optB88-vdW and RPBE are single points on those structures. optB88-vdW is close kin to rev-vdW-DF2, so their agreement shows little, and RPBE has no dispersion, so it binds large fragments too weakly. A star marks what is adsorbed. Each fragment is alone in its cell on a clean face, where a film that grows is crowded and rough. Energies are electronic, with no zero-point energy unless they say so. The slab is W24Si60, with its lowest 48 atoms held, in a cell of 1.24 nm² by 25 Å, with a dipole correction. Its k-mesh is 2×2 shifted for structures and 3×3 for energies, which are extrapolated from a Gaussian smearing of 0.2 eV. Each energy had a search for lower electronic states. rev-vdW-DF2's also tested for a magnet, and the other methods have spin only where it found one. Free molecules and solids were relaxed in rev-vdW-DF2 too, in cells and meshes of their own, and each method has one cutoff for them and the slab. Atoms count as bonded within 1.22 times the sum of their covalent radii plus 0.1 Å, and hollows of different stacking aren't told apart. Wavenumbers are with the slab held still, so by the reduced mass the stretch of a bond to one of its atoms is too low, by up to about half where that atom is much the lighter.", "search": "The learned potential PET-MAD relaxed 112 starts, which were made by docking it at random sites. It then tried 64 changes to the lowest. Another learned potential relaxed 144 more starts. DFT relaxed 3 of the proposed structures.", "known_errors": ["Against 9 binding energies of H, O and small molecules on Ru, Rh and Ir, derived from measurements, the mean absolute error was 0.33 eV (29% of the mean size) in rev-vdW-DF2, 0.49 (43%) in r²SCAN+rVV10, 0.33 (29%) in optB88-vdW and 0.29 (25%) in RPBE. In rev-vdW-DF2, all of them were too strong. RPBE's error is mostly that of NH₃ and two alkanes, which it binds too weakly or not at all. In rev-vdW-DF2, 7 differences between them of over 0.2 eV (0.61 on average) were 25% off, and 100% had the right sign. So rev-vdW-DF2 missed our pass mark (0.2 eV and 25%, with differences under 50% off and 85% right in sign). Trends between faces are barely tested. No measured case had a halogen, a precursor or a large ligand, or was on Mo or a compound.", "A random 75 early fragments were searched again, about three times as hard and from another seed. In rev-vdW-DF2 that found a state over 0.1 eV lower (3% of a mean formation energy) in 6 of them, by at most 0.8 eV. The larger ones among them had had about 50 to 65 starts on PET-MAD, where later ones have 112."], "first_starts_that_became_something_else_on_PET-MAD": {"cyclo[CH2CH2N]*": 2}, "formation_energy_eV": {"reaction": "2 CH4(g) + NH3(g) → CH2NCH2* + 3.5 H2(g)", "rev-vdW-DF2": 1.42, "r²SCAN+rVV10": 1.62, "optB88-vdW": 1.36, "RPBE": 2.43, "range": "1.07 eV, 63% of their mean size (0.26 eV without RPBE)", "signs": "agree"}, "in_rev-vdW-DF2": {"bonded": "C to 1 Si (×2); N to 1 Si", "bonds_to_the_slab_Å": {"C1–Si(s)": [1.95], "N4–Si(s)": [1.76], "C5–Si(s)": [1.95]}, "own_bonds_Å": {"C1–H2": 1.1, "C1–H3": 1.1, "C1–N4": 1.47, "N4–C5": 1.47, "C5–H6": 1.1, "C5–H7": 1.1}, "bader_charge_e": -1.86, "bader_charges_e": {"C1": -0.28, "H2": 0.02, "H3": 0.02, "N4": -1.38, "C5": -0.28, "H6": 0.02, "H7": 0.02}, "work_function_eV": {"clean": 4.63, "with_it": 4.21}, "largest_move_of_a_slab_atom_Å": 0.33, "poses_and_their_eV_above_it_on_the_structures_mesh": [["C to 1 Si (×2); N to 1 Si", 0.0], ["C to 1 Si (×2); N to 1 Si and 1 W", 0.68], ["C to 1 Si (×2); N to 1 Si and 1 W", 0.74]], "structure_Å": "C1 0.00 0.00 1.69; H2 0.77 0.64 2.14; H3 -0.76 -0.24 2.45; N4 0.61 -1.21 1.12; C5 1.83 -1.79 1.68; H6 2.47 -1.01 2.11; H7 1.60 -2.54 2.46; Si(s) -0.70 0.88 0.09; Si(s) -0.04 -1.86 -0.38; Si(s) 2.71 -2.50 0.09"}, "run_times": ["a search for a fragment's poses with the learned potential PET-MAD (91 atoms): 917 s on 16 vCPUs (Intel Xeon).", "relaxations with a learned potential, and not DFT (91 atoms): 32 s on one shared H100.", "rev-vdW-DF2 relaxation of a slab, 4 runs (84 to 91 atoms): 26 to 86 s each on 16 vCPUs (AMD EPYC).", "rev-vdW-DF2 single point on a slab, with a search for lower electronic states, 3 runs (84 to 91 atoms): 16 to 648 s each on 16 vCPUs (AMD EPYC, Intel Xeon).", "r²SCAN+rVV10 single point on a slab, with a search for lower electronic states, 2 runs (84 to 91 atoms): 82 to 185 s each on 16 vCPUs (AMD EPYC, Intel Xeon).", "optB88-vdW single point on a slab, with a search for lower electronic states, 2 runs (84 to 91 atoms): 29 to 125 s each on 16 vCPUs (AMD EPYC, Intel Xeon).", "RPBE single point on a slab, with a search for lower electronic states, 2 runs (84 to 91 atoms): 19 to 32 s each on 16 vCPUs (AMD EPYC).", "rev-vdW-DF2 force constants of an adsorbate by finite differences in the DFT code, 2 runs (91 atoms): 485 to 600 s each on 16 vCPUs (Intel Xeon)."]}